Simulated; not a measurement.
{"formula": "Y9Pt13", "space_group": "C2/m", "property": "orbital make-up of the electronic states", "method": {"name": "r²SCAN, with Löwdin's projections of the states", "program": "our DFT code", "known_error": "In our tests on 61 crystals, our DFT code and VASP agreed within 0.05 eV on a centre and 1 point on a share nine times in ten, but another choice of orbitals often changes a share by 10 to 60% of itself, and typically moves a centre by 0.1 eV, or by 0.3 for an early metal's d and 0.7 for a metal's p."}, "notes": ["Our DFT code projects the states on free atoms' orbitals, made orthogonal by Löwdin's method, and our own script averages over energy, so counts and shares are approximate.", "A shell's centre is the mean energy of the middle 80% of its filled states, over all its element's atoms, and its marks are the means around their 10% and 90% points. Its count includes its share of the bonds, so a formally empty shell has one too.", "Energies are from the Fermi level, and states are counted down to −12 eV, or −17 for Y 4d. A shell may have gaps between its marks, so its centre is a mean and needn't be a level. Weight in a distant band can pull a mark far out, and the centre too.", "Densities of states are of both spins, and are converged to about 5%, except beside narrow peaks and in dips. Those at the Fermi level are averaged over about 0.1 eV, so beside a steep edge they take in its tail.", "The rest of the states lies in shells that aren't named, such as most elements' outer s, or in no orbital, as between the atoms. Most metals' empty p shells aren't projected on, so their neighbours' counts and shares take in part of that weight.", "The d shell of Y is wide enough to take in part of the neighbours' states, so its weight in the filled states and at the Fermi level can be too high.", "These states are calculated without spin–orbit coupling, which would split Pt 5d."], "structure": {"cell": {"a": 11.525, "b": 9.206, "c": 10.114, "beta": 123.79}, "sites": [["Y", "2a", 0, 0, 0], ["Y", "4i", 0.0622, 0, 0.3712], ["Y", "4i", 0.4642, 0, 0.6689], ["Y", "8j", 0.2376, 0.2838, 0.1914], ["Pt", "2b", 0, 0.5, 0], ["Pt", "4f", 0.25, 0.25, 0.5], ["Pt", "4h", 0, 0.25, 0.5], ["Pt", "4i", 0.2589, 0, 0.0191], ["Pt", "4i", 0.2846, 0, 0.3285], ["Pt", "8j", 0.037, 0.2442, 0.8568]], "relaxed_in": "r²SCAN", "starting_structure": "a calculated one from the Open Quantum Materials Database"}, "values": {"filled_shells": {"Y 4d": {"electrons_per_atom": 2.0, "centre_eV": -3.13, "lower_mark_eV": -5.2, "upper_mark_eV": -0.6}, "Pt 5d": {"electrons_per_atom": 9.0, "centre_eV": -3.28, "lower_mark_eV": -4.7, "upper_mark_eV": -1.7}}, "states_at_the_fermi_level_per_eV_per_atom": 0.34, "mean_states_per_eV_per_atom_in_ranges_from_the_fermi_level": {"−1.5 to 0 eV": 0.44, "−0.3 to 0 eV": 0.34, "0 to 0.3 eV": 0.39, "0 to 1.5 eV": 0.56}, "shares_at_the_fermi_level_percent": {"Y 4d": 43, "Pt 5d": 24, "the rest": 33}, "states_at_the_fermi_level_per_eV_per_atom_of_its_element": {"Y 4d": 0.36, "Pt 5d": 0.14}}, "ground_state": {"method": "r²SCAN", "program": "our DFT code", "energy_above_hull_meV_per_atom": 49, "magnetic_order": "none"}, "notes_on_the_results": {"notes": ["Within 1.5 eV of the Fermi level the density of states, per eV and atom and averaged over about 0.1 eV, is highest (0.93) at the lower end of that range. Within 1.5 eV of the Fermi level it is lowest (0.27) at −0.80 eV."]}, "run_times": {"this_property": ["Our DFT code, r²SCAN single point with density of states (22 atoms, 6×6×6 k-mesh, 10×10×10 k-mesh for the density of states): 4.6 min on 16 vCPUs (Intel Xeon)."]}}